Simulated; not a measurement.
{"formula": "SrRuO3", "space_group": "Pnma", "property": "dilute substitutional solute", "of": {"solute": "Pt"}, "method": {"name": "r²SCAN supercell, relaxed in a fixed cell and corrected for its strain", "program": "dft", "known_error": "In pure non-magnetic metals, plain r²SCAN missed 22 measured heats of solution by 0.13 eV on average and up to 0.5, 32 changes of volume by 0.6 Å³ and up to 3.8, with transition metals' the worst, and 18 bindings with a vacancy by 0.07 eV and up to 0.2, and all three heats at saturation were 0.3 to 0.7 eV too high; no compound was checked; no magnet was checked in this functional."}, "notes": ["One atom of Pt took the place of one of Ru or Sr or O in a ferromagnetic supercell of 80 atoms that repeats every 11.1 Å, and the atoms were relaxed in the fixed cell. Each of four unlike sites was calculated.", "No site between the atoms was calculated. Each relaxation kept its starting symmetry, so a lower form with less would have been missed. Zero-point motion and the entropy of vibrations are left out.", "An element's sites are numbered in the order in which the structure lists them.", "The remaining notes are on the crystal's structure and ground state.", "Without a U, r²SCAN can turn an insulating oxide or halide with moments into a metal.", "r²SCAN can give a metal moments that are too large, or that the real one lacks, and can choose the wrong order."], "caution": "The crystal's structure or ground state is in some doubt; see the notes after the results.", "structure": {"cell": {"a": 5.544, "b": 7.846, "c": 5.579}, "sites": [["Sr", "4c", 0.0231, 0.25, 0.4966], ["Ru", "4a", 0, 0, 0], ["O", "4c", 0.4957, 0.25, 0.5564], ["O", "8d", 0.2208, 0.5294, 0.721]], "relaxed_in": "r²SCAN", "starting_structure": "a calculated one from the Materials Project"}, "values": {"replaces": "Ru", "heat_of_solution_from_its_element_eV": 0.84, "chemical_potential_of_the_replaced_atom_for_that_heat_from_its_element_eV": -1.27, "heat_of_solution_at_saturation_eV": 0.84, "change_of_volume_Å3_per_solute_atom": 2.1}, "ground_state": {"method": "r²SCAN", "program": "dft", "energy_above_hull_meV_per_atom": 0, "magnetic_order": "ferromagnetic"}, "notes_on_the_results": {"notes": ["Its heat of solution on Ru is 0.84 eV, counted from fcc Pt (space group Fm-3m). That is for the growth of the host that favours the solute most, with a chemical potential, counted from the element at 0 K, of −1.27 eV for Ru, in equilibrium with solid Sr₅Ru₄O₁₅ (structure by analogy). It would be 3.48 eV on Sr, 4.78 eV on O1 and 4.87 eV on O2, in the growth that favours each. So those differences aren't site preferences. In a growth in which the host is poorest in Ru, the Pt prefers the site of Ru to that of Sr by 2.64 eV. In a growth in which the host is poorest in Sr, the Pt prefers the site of Ru to that of Sr by 2.64 eV. In a growth in which the host is poorest in O, the Pt prefers the site of Ru to that of Sr by 2.59 eV. None of the compounds of Pt that were calculated would form first in that growth, so the heat at saturation is the same. The higher that is, the less dissolves.", "Relaxing moves the nearest atoms: 6 O by 0.04 Å outwards on average. By the cell's stress and the host's bulk modulus, each atom of Pt would swell the crystal by 2.1 Å³, or 17% of a mean atom's volume. The Pt has next to no moment. It changes the crystal's net moment by −2.00 μB.", "The remaining notes are on the crystal's structure and ground state.", "The ground state leaves out spin–orbit coupling, which is strong on Ru, and can change or remove the moments, and with them the order and any gap."]}, "run_times": {"this_property": ["Choice of a supercell: 3 s on 16 vCPUs (AMD EPYC).", "r²SCAN single point (20 atoms, 576 k-points, spin-polarised): 87 s on 4 vCPUs (Intel Xeon 6975P-C).", "r²SCAN single point, 14 runs (spin-polarised): from 32 s (20 atoms, 576 k-points) to 13 min (80 atoms, 144 k-points) on 16 vCPUs (AMD EPYC), summing to 49 min.", "r²SCAN relaxation in a fixed cell, 8 runs (80 atoms, 16 k-points, spin-polarised): from 80 s (5 steps) to 4.0 min (10 steps) on 16 vCPUs (AMD EPYC), summing to 18 min.", "Together these used 18 vCPU-hours.", "Its runs, timed or not, include those on the perfect crystal, but not any shared ones behind its elements' energies and its competing phases."]}}